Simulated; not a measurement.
{"film": "organosilicate glass (SiCOH) with one methyl group to each Si", "guest": "Ru", "method": "Plane-wave PAW DFT in our DFT code, at Γ, in fixed periodic cells with one added atom of the guest. Many starts were proposed by a learned potential, and r²SCAN found every structure here, with a cutoff of 330 eV, coarse grids and a held total spin. Energies are single points at those structures, with a free spin and the program's search for lower electronic states, in r²SCAN, r²SCAN+rVV10 and PBEsol at 570 eV, and in HSE06 and DD-PBE0 at 510 eV. (The cutoffs are smooth, and the program's warnings quote their upper ends, 10% higher.) Another method may prefer another site, spin or path than r²SCAN's. DD-PBE0 is PBE0 with 1/ε∞ of exact exchange, here 0.47. A full shell with a wide gap was tested for a magnetic state only in r²SCAN. There is no spin–orbit coupling, and no thermal or zero-point term. A cell's highest filled and lowest empty Kohn–Sham levels are given where they lie at the guest, shifted for its images, which can put them outside the gap.", "cells": "The film is modelled by 5 periodic cells, with no surface, which were chosen from 12 for a low energy and a wide gap. Each was built from chosen groups, with no dangling bond, by Wooten, Winer and Weaire's bond switching on our own rough springs, at a chosen 1.3 g/cm³, so its chemistry is assumed, and a deposited film has more defects. The learned potential PET-MAD-S 1.6 then relaxed each, with or without a brief anneal, and kept whichever of 70 or more local disturbances lowered it, and r²SCAN+rVV10 relaxed it to zero stress. This record uses 3 of them.", "check_against_measurements": "We found no measured energy of solution or charge level to check these against. Ten ions' bonds in silica, two silicate glasses and As₂Se₃ were a mean of 3.7% from those in X-ray absorption, and mostly too long, which missed our mark of 3%. The measured ions have compensating charges nearby, which these lack, and six are in a glass of another composition.", "known_errors": "Cells scatter by a median 0.14 eV, and in 10 trials another seed's first search moved the stablest energy by a mean of 0.15 eV (each about 6% of a typical one), and at worst by 0.65 eV. In cells four times as large, 9 energies at charge +1 moved by a mean of 0.02 eV (about 1%), 16 at +2 by 0.10 eV (2%), and 10 at higher charges by 0.25 eV (5%), and at worst by 0.53 eV. About a tenth of charged sites have a potential that is centred away from the guest, and can be further off. VASP's r²SCAN, at the same structures, differed from 21 energies of solution by a mean of 0.04 eV (1.5%). A search twice as hard found a site over 0.1 eV lower for 16 of 81 charges, and ended that much higher for 3. Real films have rarer and deeper sites, and other defects, than a few small cells do, and their density may differ.", "film_alone": {"atoms_in_a_cell": {"Si": 22, "C": 22, "O": 33, "H": 66}, "density_g_per_cm3": 1.5, "r²SCAN_permittivity_at_Γ_as_a_median_of_three_cells": {"static": 3.07, "optical": 2.14}, "gap_at_Γ_eV": {"r²SCAN": 6.06, "r²SCAN+rVV10": 5.91, "PBEsol": 5.47, "HSE06": 6.88, "DD-PBE0": 9.55}}, "definitions": "An energy of solution is that of moving one atom from its own crystal (hcp Ru, relaxed in each semilocal method on a dense mesh), or from the vacuum, to the lowest site found in a cell. Any electrons go to or from the middle of that method's gap. A real contact sets another Fermi level, and each eV higher adds the charge × 1 eV, so a negative energy needn't mean that the metal dissolves. A charge is the whole cell's, and needn't be the guest's oxidation state. Its images are corrected by Kumagai and Oba's scheme. Charges from −1 to +2 were tried. A learned potential relaxed over 100 starts in a cell, in its voids and its bonds, and at each charge r²SCAN relaxed the lowest few and some others. The guest replaces no atom, so a slow reaction with the film could end lower. A charge has values only if r²SCAN leaves no loose electron, hole or spin in the film in at least half of the cells, though the film's own bonds may take up or give a pair of electrons. A level under 0 or over the gap lies in a band. Two of the film's atoms count as bonded up to 0.33 Å over their covalent radii's sum, unless both are Si, Ge, B or P and they share two or more N, O or C neighbours. A bond is listed as broken or made only if their distance also changes by over 0.5 Å, and a metal's contacts with metals, Si or Ge aren't listed.", "stablest_charge_at_mid-gap": {"r²SCAN": "0", "r²SCAN+rVV10": "0", "PBEsol": "0", "HSE06": "0"}, "references'_moments_μB": {"the_free_atom": 4.0}, "mean_charge_levels_over_the_valence_edge_eV": {"r²SCAN": {"+2/+1": 0.82, "+1/0": 2.13, "0/−1": 4.62}, "r²SCAN+rVV10": {"+2/+1": 0.83, "+1/0": 2.16, "0/−1": 4.62}, "PBEsol": {"+2/+1": 0.77, "+1/0": 1.38, "0/−1": 4.46}, "HSE06": {"+2/+1": 1.64, "+1/0": 2.92, "0/−1": 5.27}, "DD-PBE0": {"+2/+1": 3.39, "+1/0": 5.04, "0/−1": 6.83}}, "methods_agree_on": {"the_stablest_charge": false, "the_sign_from_its_crystal": true, "the_sign_from_the_free_atom": true}, "by_charge": {"−1": {"mean_from_its_crystal_eV": {"r²SCAN": 5.75, "r²SCAN+rVV10": 5.89, "PBEsol": 6.05}, "mean_from_the_free_atom_eV": {"r²SCAN": -0.52, "r²SCAN+rVV10": -0.78, "PBEsol": -1.72, "HSE06": 0.45, "DD-PBE0": 1.59}, "r²SCAN_lowest_sites": {"cell 1": {"charge_correction_in_that_eV": 0.53, "film's_bonds_changed": {"broken": {"Si–C": 1, "C–H": 1}}, "neighbours_Å": "H 1.62, C 2.03, C 2.20, Si 2.23", "guest's_Bader_charge_e": -0.07, "cell's_moment_μB": 1.0, "guest's_Hirshfeld_moment_μB": 0.82, "highest_filled_level": {"over_the_film's_valence_edge_eV": 4.45, "share_on_the_guest": 0.73}, "lowest_empty_level": {"over_the_film's_valence_edge_eV": 6.01, "share_on_the_guest": 0.62}, "atoms_within_3.6_Å_of_the_guest_xyz": "H -0.68 -1.42 0.37; C -1.66 0.41 -1.10; C 1.42 1.61 0.47; Si 1.02 -1.15 -1.61; H -1.36 1.26 -1.73; H 0.69 2.43 0.50; H -2.46 0.74 -0.43; H 2.02 1.77 -0.44; H -2.05 -0.37 -1.76; H -1.59 1.25 1.88; H 0.16 -0.95 2.79; O 2.68 -1.32 -1.32; C 0.97 -0.33 -3.30; O 0.64 -2.77 -1.98; O 2.27 -2.40 1.06; H 1.35 0.70 -3.22"}, "cell 2": {"from_its_crystal_eV": 5.61, "charge_correction_in_that_eV": 0.52, "film's_bonds_changed": {"broken": {"Si–C": 1, "C–H": 1}}, "neighbours_Å": "H 1.60, C 2.03, C 2.15, Si 2.23", "guest's_Bader_charge_e": -0.03, "cell's_moment_μB": 1.0, "guest's_Hirshfeld_moment_μB": 0.77, "highest_filled_level": {"over_the_film's_valence_edge_eV": 4.32, "share_on_the_guest": 0.45}, "lowest_empty_level": {"over_the_film's_valence_edge_eV": 5.77, "share_on_the_guest": 0.58}}, "cell 3": {"charge_correction_in_that_eV": 0.51, "film's_bonds_changed": {"broken": {"Si–C": 1, "C–H": 1}}, "neighbours_Å": "H 1.56, C 2.07, C 2.18, Si 2.23", "guest's_Bader_charge_e": -0.07, "cell's_moment_μB": 1.0, "guest's_Hirshfeld_moment_μB": 0.9, "highest_filled_level": {"over_the_film's_valence_edge_eV": 4.26, "share_on_the_guest": 0.68}, "lowest_empty_level": {"over_the_film's_valence_edge_eV": 5.89, "share_on_the_guest": 0.72}, "atoms_within_3.6_Å_of_the_guest_xyz": "H 0.12 1.06 -1.14; C 1.71 -0.66 0.96; C -2.01 0.84 -0.09; Si 1.13 -0.76 -1.76; H 1.22 -1.29 1.74; H 2.06 0.26 1.45; H -2.10 1.47 0.80; H -0.04 2.21 1.56; H -2.23 1.47 -0.95; H 2.59 -1.20 0.61; O 0.07 -0.92 -3.06; Si -3.19 -0.52 0.09; H -0.59 -3.17 0.63; O 2.34 0.20 -2.39; H 1.81 2.61 -1.21; O 1.92 -2.25 -1.80; O -2.91 -1.79 -0.90"}}}, "0": {"mean_from_the_free_atom_eV": {"DD-PBE0": -0.47}, "r²SCAN_lowest_sites": {"cell 2": {"from_its_crystal_eV": 4.06, "film's_bonds_changed": {"broken": {"Si–C": 1, "C–H": 1}}, "neighbours_Å": "H 1.54, C 1.99, C 2.06, Si 2.27, O 2.60", "guest's_Bader_charge_e": 0.04, "cell's_moment_μB": 0, "highest_filled_level": {"over_the_film's_valence_edge_eV": 2.26, "share_on_the_guest": 0.74}, "lowest_empty_level": {"over_the_film's_valence_edge_eV": 4.61, "share_on_the_guest": 0.46}, "atoms_within_3.6_Å_of_the_guest_xyz": "H -1.04 -0.57 0.99; C 1.05 -1.43 0.91; C -1.61 -0.54 -1.17; Si -0.68 1.44 1.62; H 1.88 -0.80 1.28; H 1.43 -2.10 0.12; H -2.17 0.39 -1.29; O 1.73 0.91 -1.71; H 0.61 -1.99 1.73; H -2.30 -1.26 -0.73; H -0.70 2.55 -1.34; O 0.67 2.31 2.00; O -1.73 2.46 0.90; Si -0.96 -1.09 -2.80; Si 0.76 1.41 -2.97; O -0.06 0.11 -3.47; O 0.03 -2.37 -2.59; O -1.30 1.06 3.09"}}}, "+1": {"mean_from_its_crystal_eV": {"r²SCAN": 5.05, "r²SCAN+rVV10": 5.02, "PBEsol": 5.67}, "mean_from_the_free_atom_eV": {"r²SCAN": -1.22, "r²SCAN+rVV10": -1.65, "PBEsol": -2.1, "HSE06": -0.85}, "r²SCAN_lowest_sites": {"cell 1": {"charge_correction_in_that_eV": 0.51, "film's_bonds_changed": "none", "neighbours_Å": "O 2.34, O 2.42, O 2.47, O 2.56, O 2.59, O 2.69", "guest's_Bader_charge_e": 0.78, "cell's_moment_μB": 3.0, "guest's_Hirshfeld_moment_μB": 2.7, "highest_filled_level": {"over_the_film's_valence_edge_eV": 1.9, "share_on_the_guest": 0.87}, "lowest_empty_level": {"over_the_film's_valence_edge_eV": 3.69, "share_on_the_guest": 0.84}}, "cell 2": {"from_its_crystal_eV": 5.22, "charge_correction_in_that_eV": 0.51, "film's_bonds_changed": {"broken": {"C–H": 1}}, "neighbours_Å": "H 1.53, C 2.06, O 2.10, O 2.16, O 2.27", "guest's_Bader_charge_e": 0.9, "cell's_moment_μB": 1.0, "guest's_Hirshfeld_moment_μB": 0.92, "highest_filled_level": {"over_the_film's_valence_edge_eV": 0.76, "share_on_the_guest": 0.72}, "lowest_empty_level": {"over_the_film's_valence_edge_eV": 2.08, "share_on_the_guest": 0.77}, "atoms_within_3.6_Å_of_the_guest_xyz": "H -1.14 -0.99 -0.27; C -1.67 0.96 0.73; O -0.64 1.12 -1.66; O 0.77 -1.56 1.28; O 2.03 -0.73 -0.73; H -1.31 1.67 1.48; H -2.48 0.35 1.14; Si 1.73 -2.17 0.04; H 1.60 2.08 0.94; Si -2.01 1.74 -0.89; H 2.49 0.58 1.30; C 2.26 1.58 1.65; Si -0.04 0.71 -3.17; O 1.56 0.64 -2.96; Si 2.75 0.06 -2.02; Si 0.00 -2.19 2.65; H 1.72 1.50 2.60; H -0.31 0.09 3.49; H -0.18 -3.49 -0.75; H -1.85 -0.62 3.00; C 0.84 -3.31 -1.08"}, "cell 3": {"charge_correction_in_that_eV": 0.47, "film's_bonds_changed": {"broken": {"Si–C": 1, "C–H": 1}, "made": {"Si–H": 1}}, "neighbours_Å": "H 1.61, C 2.02, C 2.06, O 2.25, O 2.72", "guest's_Bader_charge_e": 0.77, "cell's_moment_μB": 1.0, "guest's_Hirshfeld_moment_μB": 0.95, "highest_filled_level": {"over_the_film's_valence_edge_eV": 0.01, "share_on_the_guest": 0.72}, "lowest_empty_level": {"over_the_film's_valence_edge_eV": 1.5, "share_on_the_guest": 0.79}, "atoms_within_3.6_Å_of_the_guest_xyz": "H 1.18 0.54 -0.96; C -1.16 -0.28 -1.64; C 0.94 -1.81 -0.29; O -1.28 -1.53 1.03; Si 0.68 2.16 -0.90; H -1.97 0.44 -1.46; H 1.91 -1.72 0.21; H -1.57 -1.29 -1.65; H -0.68 -0.04 -2.59; H 1.13 -2.03 -1.34; O 1.20 0.58 2.37; O -0.67 2.65 -0.15; Si -0.31 -2.83 0.62; O -1.30 0.12 3.02; Si -2.28 -0.91 2.21; O 1.99 2.81 -0.27; H 3.46 0.27 0.21; H -3.32 0.79 0.75; O 0.64 2.49 -2.47; Si 0.24 -0.06 3.56"}}}, "+2": {"mean_from_its_crystal_eV": {"r²SCAN": 7.26, "r²SCAN+rVV10": 7.14, "PBEsol": 7.64}, "mean_from_the_free_atom_eV": {"r²SCAN": 0.98, "r²SCAN+rVV10": 0.47, "PBEsol": -0.13, "HSE06": 0.95, "DD-PBE0": 0.65}, "r²SCAN_lowest_sites": {"cell 1": {"charge_correction_in_that_eV": 2.07, "film's_bonds_changed": "none", "neighbours_Å": "O 2.11, O 2.11, O 2.15, O 2.16", "guest's_Bader_charge_e": 1.24, "cell's_moment_μB": 2.0, "guest's_Hirshfeld_moment_μB": 1.78, "highest_filled_level": {"over_the_film's_valence_edge_eV": -0.86, "share_on_the_guest": 0.81}, "lowest_empty_level": {"over_the_film's_valence_edge_eV": 0.5, "share_on_the_guest": 0.83}}, "cell 2": {"from_its_crystal_eV": 7.71, "charge_correction_in_that_eV": 2.07, "film's_bonds_changed": "none", "neighbours_Å": "H 1.78, H 1.81, H 1.88, O 2.13, O 2.13, O 2.21, H 2.35", "guest's_Bader_charge_e": 1.05, "cell's_moment_μB": 0, "lowest_empty_level": {"over_the_film's_valence_edge_eV": 0.74, "share_on_the_guest": 0.59}}, "cell 3": {"charge_correction_in_that_eV": 2.05, "film's_bonds_changed": "none", "neighbours_Å": "O 2.03, O 2.05, O 2.10, O 2.10", "guest's_Bader_charge_e": 1.19, "cell's_moment_μB": 2.0, "guest's_Hirshfeld_moment_μB": 1.78, "highest_filled_level": {"over_the_film's_valence_edge_eV": -1.21, "share_on_the_guest": 0.8}, "lowest_empty_level": {"over_the_film's_valence_edge_eV": 0.24, "share_on_the_guest": 0.85}}}}}, "doubts": ["The cells are too small for a higher charge, which may be stabler.", "Some of these results are doubtful; see the notes after them."], "notes_on_the_results": {"doubts": ["At charge +1, the cells' sites rank quite differently in PBEsol and DD-PBE0 than in r²SCAN, so the mean there is probably too high, and its levels unsure.", "At charge +2, the cells' sites rank quite differently in PBEsol than in r²SCAN, so the mean there is probably too high, and its levels unsure."]}, "run_times": ["the guest's starting places, by geometry alone, 3 runs: 13 to 14 s each on 4 vCPUs (AMD EPYC).", "relaxations with a learned potential, and not DFT, 24 runs (144 atoms): 6 to 42 s each on one shared H100.", "relaxations at each charge, in r²SCAN at the searches' cutoff, in our DFT code, 3 runs (144 atoms): 317 to 335 s each on one H200.", "single points in r²SCAN, then r²SCAN+rVV10, then PBEsol, with the search for lower states, in our DFT code, 15 runs (143 to 144 atoms): 48 to 459 s each on 8 vCPUs (AMD EPYC, Intel Xeon).", "single points in HSE06, then DD-PBE0, with the search for lower states, in our DFT code, 15 runs (143 to 144 atoms): 13 to 56 s each on one H200.", "relaxations at each charge, in r²SCAN at the searches' cutoff, in our DFT code, 2 runs (144 atoms): 827 to 1,610 s each on 4 vCPUs (AMD EPYC).", "relaxations of the film with the guest taken out, in r²SCAN at the searches' cutoff, in our DFT code, 3 runs (143 atoms): 779 to 898 s each on 4 vCPUs (AMD EPYC).", "single points in r²SCAN, with the search for lower states, in our DFT code, 3 runs (143 atoms): 48 to 105 s each on 8 vCPUs (AMD EPYC, Intel Xeon).", "the free atom in r²SCAN, in our DFT code (1 atoms): 29 s on 8 vCPUs (AMD EPYC).", "the free atom in r²SCAN+rVV10, in our DFT code (1 atoms): 34 s on 8 vCPUs (AMD EPYC).", "the free atom in PBEsol, in our DFT code (1 atoms): 9 s on 8 vCPUs (AMD EPYC).", "the free atom in HSE06, in our DFT code (1 atoms): 70 s on 8 vCPUs (AMD EPYC).", "the free atom in DD-PBE0, in our DFT code (1 atoms): 95 s on 8 vCPUs (AMD EPYC).", "the guest's own crystal, relaxed in r²SCAN, in our DFT code (2 atoms): 16 s on 8 vCPUs (AMD EPYC).", "the guest's own crystal, relaxed in r²SCAN+rVV10, in our DFT code (2 atoms): 17 s on 8 vCPUs (AMD EPYC).", "the guest's own crystal, relaxed in PBEsol, in our DFT code (2 atoms): 9 s on 8 vCPUs (AMD EPYC)."]}